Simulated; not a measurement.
{"series": "W in place of an atom near conductors' faces", "what_changes": "the face and the site", "about": "These values are gathered from the members' own records, and the series may have further members that aren't given here. A pair of members is compared in the methods that have both. The methods disagree on it if two put it in opposite orders, each by more than any stated margin, and it's otherwise too close to tell if one is within that margin. Signs are counted likewise. A percentage is null where the mean size is within the margin. Agreement between methods doesn't show that they're right.", "quantities": [{"quantity": "the formation energy at the inner site, in eV", "methods_and_checks": ["Plane-wave PAW DFT in VASP 6.6.1, with its usual datasets at 450 eV. rev-vdW-DF2 made the structures, from the proposals of the learned potential PET-MAD. RPBE, BEEF-vdW and r²SCAN+rVV10 are single points on those, with all lengths scaled to each one's own lattice. The face is an ideal one, in a small cell with no other defect, and energies are electronic unless they say otherwise. The outer site is that element's outermost, and the inner one the deepest that was calculated on the same sublattice, each with its depth under the face's outermost atoms. B, C, N, O, P, S, the halogens, Ga, As, In and Sb are counted from their hydrides less H2, H from H2, Mn from its free atom, and the rest from their solids. Our check against measurements, mostly quoted ones, had only lone atoms in pure metals, with no halogen and only two on a lattice site. It added the interstitials' zero-point energies. For the deepest H's energy against the enthalpy of solution in the bulk, in 14 cases (H), rev-vdW-DF2 was off by a mean 0.11 eV (24% of their mean size), and by 21% in the changes between them, which met our mark. The first figure is 42% in RPBE, 52% in BEEF-vdW and 23% in r²SCAN+rVV10. For the face's state against the deepest, beside the enthalpy of segregation, in 15 cases (C, S, Si and H), rev-vdW-DF2 was off by a mean 0.29 eV (23% of their mean size), and by 56% in the changes between them, which missed our mark. The first figure is 25% in RPBE, 25% in BEEF-vdW and 30% in r²SCAN+rVV10. Those on a lattice site were off by 0.70 eV (50%) and 0.75 eV (79%), against measurements that we had marked beforehand as weak."], "members": [{"member": "Al at 0.0 and 4.1 Å in CoAl(110)", "rev-vdW-DF2": 1.51, "RPBE": 1.47, "BEEF-vdW": 1.65, "r²SCAN+rVV10": 1.86}, {"member": "Al at 0.0 and 4.2 Å in NiAl(110)", "rev-vdW-DF2": 2.38, "RPBE": 2.31, "BEEF-vdW": 2.44, "r²SCAN+rVV10": 2.59}, {"member": "Al at 0.0 and 4.2 Å in RuAl(110)"}, {"member": "Al at 0.0 and 4.3 Å in RhAl(110)", "rev-vdW-DF2": 3.32, "RPBE": 3.25, "BEEF-vdW": 3.39, "r²SCAN+rVV10": 3.62}, {"member": "Al at 0.0 and 4.4 Å in IrAl(110)", "rev-vdW-DF2": 3.27, "RPBE": 3.15, "BEEF-vdW": 3.29, "r²SCAN+rVV10": 3.61}, {"member": "Al at 0.0 and 4.7 Å in Al(111)"}, {"member": "Al at 0.0 and 4.7 Å in θ-CuAl₂(001)", "rev-vdW-DF2": 1.24, "RPBE": 1.22, "BEEF-vdW": 1.19, "r²SCAN+rVV10": 1.19}, {"member": "Al at 0.0 and 4.9 Å in Al₃Sc(111)", "rev-vdW-DF2": 1.49, "RPBE": 1.42, "BEEF-vdW": 1.47, "r²SCAN+rVV10": 1.58}, {"member": "Al at 0.0 and 5.3 Å in Al₃Ta(110)", "rev-vdW-DF2": 1.84, "RPBE": 1.74, "BEEF-vdW": 1.83, "r²SCAN+rVV10": 2.04}, {"member": "Al at 0.0 and 5.4 Å in Al₃Ti(110)", "rev-vdW-DF2": 1.52, "RPBE": 1.45, "BEEF-vdW": 1.51, "r²SCAN+rVV10": 1.6}, {"member": "Al at 0.0 and 5.5 Å in γ-TiAl(110)"}, {"member": "Al at 0.0 and 5.7 Å in NiAl(100)", "note": "The clean slab may be a magnet, as its test with spin gave no usable energy.", "rev-vdW-DF2": 2.49, "RPBE": 2.41, "BEEF-vdW": 2.55, "r²SCAN+rVV10": 2.68}, {"member": "Al at 0.0 and 5.8 Å in RuAl(100)"}, {"member": "Co at 0.0 and 3.8 Å in CoSi₂(110)", "note": "The state at 3.8 Å isn't the lowest that was found. A structure with the guest over 2.4 Å from the site lies 0.08 eV lower, in rev-vdW-DF2 on the structures' mesh, and such structures weren't sought for themselves.", "rev-vdW-DF2": 2.7, "RPBE": 2.49, "BEEF-vdW": 2.44, "r²SCAN+rVV10": 2.7}, {"member": "Co at 0.1 and 4.3 Å in CoSi(100)", "note": "The clean slab may be a magnet, as its test with spin gave no usable energy.", "rev-vdW-DF2": 2.44, "RPBE": 2.3, "BEEF-vdW": 2.36, "r²SCAN+rVV10": 2.55}, {"member": "Co at 0.2 and 4.1 Å in CoAl(110)", "rev-vdW-DF2": 3.04, "RPBE": 2.86, "BEEF-vdW": 2.97, "r²SCAN+rVV10": 3.27}, {"member": "Co at 0.7 and 3.8 Å in CoSi₂(111)", "note": "At 3.8 Å the guest lies 1.0 Å off the site, beside or over the vacancy, rather than in it.", "rev-vdW-DF2": 2.64, "RPBE": 2.41, "BEEF-vdW": 2.47, "r²SCAN+rVV10": 2.46}, {"member": "Cu at 0.0 and 3.7 Å in Cu(110)", "note": "The state at 0.0 Å is 0.03 eV lower with spin in rev-vdW-DF2, with a moment of 1.8 μB. Every method's energy includes that gain, and the structure wasn't relaxed with it.", "rev-vdW-DF2": 2.06, "RPBE": 2.08, "BEEF-vdW": 2.16, "r²SCAN+rVV10": 2.26}, {"member": "Cu at 0.0 and 4.1 Å in Cu(111)", "rev-vdW-DF2": 2.16, "RPBE": 2.14, "BEEF-vdW": 2.24, "r²SCAN+rVV10": 2.36}, {"member": "Cu at 0.0 and 5.4 Å in Cu(100)", "rev-vdW-DF2": 2.01, "RPBE": 2.03, "BEEF-vdW": 2.13, "r²SCAN+rVV10": 2.21}, {"member": "Cu at 1.0 and 3.5 Å in θ-CuAl₂(001)", "rev-vdW-DF2": 1.96, "RPBE": 1.8, "BEEF-vdW": 1.79, "r²SCAN+rVV10": 2.2}, {"member": "Ir at 0.0 and 3.8 Å in Ir(100)"}, {"member": "Ir at 0.0 and 4.4 Å in Ir(111)", "rev-vdW-DF2": -1.28, "RPBE": -1.25, "BEEF-vdW": -1.24, "r²SCAN+rVV10": -1.3}, {"member": "Ir at 0.0 and 4.6 Å in Ir(211)", "rev-vdW-DF2": -1.08, "RPBE": -1.05, "BEEF-vdW": -1.04, "r²SCAN+rVV10": -1.08}, {"member": "Ir at 0.3 and 4.4 Å in IrAl(110)", "rev-vdW-DF2": 2.96, "RPBE": 2.96, "BEEF-vdW": 2.96, "r²SCAN+rVV10": 3.27}, {"member": "Ir at 0.6 and 3.5 Å in IrSi(011)", "rev-vdW-DF2": 1.64, "RPBE": 1.68, "BEEF-vdW": 1.74, "r²SCAN+rVV10": 1.81}, {"member": "Mo at 0.0 and 4.0 Å in Mo(321)", "rev-vdW-DF2": 0.01, "RPBE": 0.01, "BEEF-vdW": 0.01, "r²SCAN+rVV10": 0.02}, {"member": "Mo at 0.0 and 4.4 Å in Mo(110)", "rev-vdW-DF2": 0.0, "RPBE": 0.0, "BEEF-vdW": 0.0, "r²SCAN+rVV10": 0.01}, {"member": "Mo at 0.0 and 4.6 Å in Mo(100)", "note": "The state at 0.0 Å has a whole plane of the film shifted sideways by 0.3 Å, so its energy may depend on the slab's size.", "rev-vdW-DF2": 0.02, "RPBE": 0.02, "BEEF-vdW": 0.02, "r²SCAN+rVV10": 0.02}, {"member": "Mo at 0.0 and 5.2 Å in Mo(111)", "rev-vdW-DF2": 0.02, "RPBE": 0.02, "BEEF-vdW": 0.02, "r²SCAN+rVV10": 0.03}, {"member": "Mo at 0.1 and 4.6 Å in tetragonal MoSi₂(110)"}, {"member": "Mo at 0.6 and 4.1 Å in Mo₃Si(110)"}, {"member": "Mo at 1.1 and 5.0 Å in tetragonal MoSi₂(112)"}, {"member": "Mo at 1.2 and 4.6 Å in hexagonal MoSi₂(10-11)", "RPBE": 0.5, "BEEF-vdW": 0.5}, {"member": "N at 0.0 and 4.3 Å in TiN(100)", "note": "At 0.0 Å the guest lies 1.1 Å off the site, beside or over the vacancy, rather than in it. At 4.3 Å the guest lies 0.9 Å off the site, beside or over the vacancy, rather than in it. The state at 2.1 Å may be a magnet, as its test with spin gave no usable energy. The state at 2.1 Å isn't the lowest that was found. A structure with one of the film's atoms moved by over 1.5 Å lies 4.84 eV lower, in rev-vdW-DF2 on the structures' mesh, and such structures weren't sought for themselves.", "rev-vdW-DF2": 11.08, "RPBE": 10.08, "BEEF-vdW": 10.62, "r²SCAN+rVV10": 11.56}, {"member": "N at 0.0 and 4.8 Å in ε-TaN(10-11)", "note": "At 0.0 Å the guest lies 1.2 Å off the site, beside or over the vacancy, rather than in it. At 4.8 Å the guest lies 0.9 Å off the site, beside or over the vacancy, rather than in it. The state at 4.8 Å isn't the lowest that was found. A structure with one of the film's atoms moved by over 1.5 Å lies 2.19 eV lower, in rev-vdW-DF2 on the structures' mesh, and such structures weren't sought for themselves.", "rev-vdW-DF2": 9.87, "RPBE": 9.07, "BEEF-vdW": 9.59, "r²SCAN+rVV10": 10.36}, {"member": "Nb at 0.0 and 4.6 Å in Nb(110)", "RPBE": -0.1, "BEEF-vdW": -0.09, "r²SCAN+rVV10": -0.1}, {"member": "Nb at 0.7 and 4.1 Å in NbSi₂(10-12)"}, {"member": "Ni at 0.0 and 4.4 Å in δ-Ni₂Si(100)", "note": "The clean slab may be a magnet, as its test with spin gave no usable energy. The state at 0.0 Å may be a magnet, as its test with spin gave no usable energy.", "rev-vdW-DF2": 1.52, "RPBE": 1.43, "BEEF-vdW": 1.47, "r²SCAN+rVV10": 1.7}, {"member": "Ni at 0.1 and 5.0 Å in NiSi(010)", "rev-vdW-DF2": 2.19, "RPBE": 2.05, "BEEF-vdW": 2.08, "r²SCAN+rVV10": 2.33}, {"member": "Ni at 0.2 and 4.2 Å in NiAl(110)", "rev-vdW-DF2": 2.43, "RPBE": 2.33, "BEEF-vdW": 2.39, "r²SCAN+rVV10": 2.59}, {"member": "Ni at 0.3 and 4.0 Å in NiSi(111)", "note": "At 0.3 Å the guest lies 1.5 Å off the site, beside or over the vacancy, rather than in it.", "rev-vdW-DF2": 1.91, "RPBE": 1.78, "BEEF-vdW": 1.8, "r²SCAN+rVV10": 2.03}, {"member": "Ni at 0.7 and 3.8 Å in NiSi₂(111)", "rev-vdW-DF2": 2.36, "RPBE": 2.25, "BEEF-vdW": 2.25, "r²SCAN+rVV10": 2.74}, {"member": "Ni at 1.4 and 4.3 Å in NiAl(100)", "note": "The clean slab may be a magnet, as its test with spin gave no usable energy.", "rev-vdW-DF2": 2.6, "RPBE": 2.49, "BEEF-vdW": 2.55, "r²SCAN+rVV10": 2.81}, {"member": "Pd at 0.0 and 3.9 Å in Pd(100)", "rev-vdW-DF2": -1.5, "RPBE": -1.33, "BEEF-vdW": -1.21, "r²SCAN+rVV10": -1.43}, {"member": "Pd at 0.0 and 4.5 Å in Pd(111)", "rev-vdW-DF2": -1.46, "RPBE": -1.29, "BEEF-vdW": -1.15, "r²SCAN+rVV10": -1.38}, {"member": "Pt at 0.0 and 4.6 Å in Pt(111)", "note": "The state at 4.6 Å may be a magnet, as its test with spin gave no usable energy.", "rev-vdW-DF2": -1.92, "RPBE": -1.86, "BEEF-vdW": -1.76, "r²SCAN+rVV10": -1.95}, {"member": "Pt at 1.0 and 4.0 Å in PtSi(011)", "rev-vdW-DF2": 1.48, "RPBE": 1.5, "BEEF-vdW": 1.42, "r²SCAN+rVV10": 1.58}, {"member": "Rh at 0.0 and 3.7 Å in Rh(100)"}, {"member": "Rh at 0.0 and 4.3 Å in Rh(111)", "rev-vdW-DF2": -1.11, "RPBE": -1.07, "BEEF-vdW": -1.04, "r²SCAN+rVV10": -1.08}, {"member": "Rh at 0.0 and 4.5 Å in Rh(211)"}, {"member": "Rh at 0.0 and 5.2 Å in Rh(110)", "rev-vdW-DF2": -1.11, "RPBE": -1.07, "BEEF-vdW": -1.05, "r²SCAN+rVV10": -1.08}, {"member": "Rh at 0.2 and 4.3 Å in RhAl(110)", "rev-vdW-DF2": 3.47, "RPBE": 3.39, "BEEF-vdW": 3.38, "r²SCAN+rVV10": 3.72}, {"member": "Rh at 0.5 and 3.3 Å in MnP-type RhSi(011)", "rev-vdW-DF2": 2.41, "RPBE": 2.39, "BEEF-vdW": 2.37, "r²SCAN+rVV10": 2.61}, {"member": "Ru at 0.0 and 3.9 Å in Ru(10-15)"}, {"member": "Ru at 0.0 and 4.2 Å in Ru(0001)", "rev-vdW-DF2": -0.2, "BEEF-vdW": -0.2}, {"member": "Ru at 0.0 and 4.2 Å in RuAl(110)", "rev-vdW-DF2": 1.3, "RPBE": 1.26, "BEEF-vdW": 1.34, "r²SCAN+rVV10": 1.32}, {"member": "Ru at 0.0 and 4.4 Å in Ru(10-11)"}, {"member": "Ru at 0.0 and 4.6 Å in Ru(10-10)", "r²SCAN+rVV10": -0.2}, {"member": "Ru at 0.2 and 4.2 Å in CsCl-type RuSi(110)", "rev-vdW-DF2": 1.77, "RPBE": 1.79, "BEEF-vdW": 1.79, "r²SCAN+rVV10": 2.02}, {"member": "Ru at 1.3 and 4.3 Å in RuAl(100)", "rev-vdW-DF2": 1.28, "RPBE": 1.26, "BEEF-vdW": 1.34, "r²SCAN+rVV10": 1.32}, {"member": "Sc at 0.0 and 4.8 Å in ScSi(010)", "note": "The state at 2.6 Å may be a magnet, as its test with spin gave no usable energy. The state at 4.8 Å may be a magnet, as its test with spin gave no usable energy.", "rev-vdW-DF2": 2.02, "RPBE": 1.99, "BEEF-vdW": 1.9, "r²SCAN+rVV10": 2.24}, {"member": "Sc at 0.2 and 4.9 Å in Al₃Sc(111)", "rev-vdW-DF2": 2.05, "RPBE": 1.92, "BEEF-vdW": 1.91, "r²SCAN+rVV10": 2.06}, {"member": "Si at 0.0 and 3.2 Å in Mo₃Si(110)", "rev-vdW-DF2": 2.06, "RPBE": 2.04, "BEEF-vdW": 2.11, "r²SCAN+rVV10": 2.31}, {"member": "Si at 0.0 and 3.8 Å in CoSi₂(110)", "note": "At 0.0 Å the guest lies 2.3 Å off the site, beside or over the vacancy, rather than in it.", "rev-vdW-DF2": 1.02, "RPBE": 0.99, "BEEF-vdW": 1.08, "r²SCAN+rVV10": 1.16}, {"member": "Si at 0.0 and 4.1 Å in NbSi₂(10-12)", "note": "At 0.0 Å the guest lies 0.8 Å off the site, beside or over the vacancy, rather than in it.", "rev-vdW-DF2": 2.41, "RPBE": 2.36, "BEEF-vdW": 2.41, "r²SCAN+rVV10": 2.53}, {"member": "Si at 0.0 and 4.2 Å in CsCl-type RuSi(110)", "rev-vdW-DF2": 2.07, "RPBE": 2.08, "BEEF-vdW": 2.14, "r²SCAN+rVV10": 2.25}, {"member": "Si at 0.0 and 4.2 Å in MnP-type RhSi(011)", "note": "The state at 0.0 Å is 0.02 eV lower with spin in rev-vdW-DF2, with a moment of 0.6 μB. Every method's energy includes that gain, and the structure wasn't relaxed with it. The state at 1.4 Å has a whole plane of the film shifted sideways by 0.3 Å, so its energy may depend on the slab's size. The state at 2.6 Å has a whole plane of the film shifted sideways by 0.3 Å, so its energy may depend on the slab's size. The state at 4.2 Å has a whole plane of the film shifted sideways by 0.4 Å, so its energy may depend on the slab's size.", "rev-vdW-DF2": 3.33, "RPBE": 3.3, "BEEF-vdW": 3.48, "r²SCAN+rVV10": 3.63}, {"member": "Si at 0.0 and 4.2 Å in TaSi₂(10-12)", "rev-vdW-DF2": 2.33, "RPBE": 2.27, "BEEF-vdW": 2.35, "r²SCAN+rVV10": 2.47}, {"member": "Si at 0.0 and 4.4 Å in C54-TiSi₂(111)", "rev-vdW-DF2": 1.95, "RPBE": 1.89, "BEEF-vdW": 1.96, "r²SCAN+rVV10": 2.01}, {"member": "Si at 0.0 and 4.4 Å in CoSi(100)", "note": "The clean slab may be a magnet, as its test with spin gave no usable energy.", "rev-vdW-DF2": 2.09, "RPBE": 2.09, "BEEF-vdW": 2.17, "r²SCAN+rVV10": 2.4}, {"member": "Si at 0.0 and 4.4 Å in tetragonal MoSi₂(112)", "note": "The state at 0.5 Å isn't the lowest that was found. A structure with one of the film's atoms moved by over 1.5 Å lies 0.07 eV lower, in rev-vdW-DF2 on the structures' mesh, and such structures weren't sought for themselves.", "rev-vdW-DF2": 2.47, "RPBE": 2.43, "BEEF-vdW": 2.5, "r²SCAN+rVV10": 2.73}, {"member": "Si at 0.0 and 4.4 Å in tetragonal WSi₂(112)", "rev-vdW-DF2": 2.3, "RPBE": 2.26, "BEEF-vdW": 2.33, "r²SCAN+rVV10": 2.53}, {"member": "Si at 0.0 and 4.5 Å in IrSi(011)", "note": "The state at 1.5 Å has a whole plane of the film shifted sideways by 0.3 Å, so its energy may depend on the slab's size. The state at 2.7 Å has a whole plane of the film shifted sideways by 0.3 Å, so its energy may depend on the slab's size. The state at 4.5 Å has a whole plane of the film shifted sideways by 0.4 Å, so its energy may depend on the slab's size.", "rev-vdW-DF2": 2.1, "RPBE": 2.06, "BEEF-vdW": 2.28, "r²SCAN+rVV10": 2.29}, {"member": "Si at 0.0 and 4.5 Å in hexagonal MoSi₂(10-11)", "rev-vdW-DF2": 2.46, "RPBE": 2.44, "BEEF-vdW": 2.51, "r²SCAN+rVV10": 2.65}, {"member": "Si at 0.0 and 4.5 Å in tetragonal MoSi₂(110)", "rev-vdW-DF2": 3.18, "RPBE": 3.18, "BEEF-vdW": 3.27, "r²SCAN+rVV10": 3.5}, {"member": "Si at 0.0 and 4.6 Å in C54-TiSi₂(131)", "rev-vdW-DF2": 1.99, "RPBE": 1.96, "BEEF-vdW": 2.03, "r²SCAN+rVV10": 2.1}, {"member": "Si at 0.0 and 4.6 Å in NiSi₂(111)", "note": "At 0.0 Å the guest lies 2.2 Å off the site, beside or over the vacancy, rather than in it. At 4.6 Å the guest lies 2.4 Å off the site, beside or over the vacancy, rather than in it.", "rev-vdW-DF2": 1.5, "RPBE": 1.34, "BEEF-vdW": 1.28, "r²SCAN+rVV10": 1.82}, {"member": "Si at 0.0 and 4.9 Å in NiSi(111)", "note": "The state at 0.0 Å has a whole plane of the film shifted sideways by 0.3 Å, so its energy may depend on the slab's size. The state at 2.5 Å has a whole plane of the film shifted sideways by 0.3 Å, so its energy may depend on the slab's size.", "rev-vdW-DF2": 2.99, "RPBE": 2.86, "BEEF-vdW": 2.84, "r²SCAN+rVV10": 3.14}, {"member": "Si at 0.0 and 5.0 Å in NiSi(010)", "note": "The state at 1.6 Å has one of the film's atoms 1.5 Å off its site, so its energy includes that rearrangement. The state at 1.6 Å isn't the lowest that was found. A structure with one of the film's atoms moved by over 1.5 Å lies 0.05 eV lower, in rev-vdW-DF2 on the structures' mesh, and such structures weren't sought for themselves.", "rev-vdW-DF2": 3.24, "RPBE": 3.13, "BEEF-vdW": 3.15, "r²SCAN+rVV10": 3.42}, {"member": "Si at 0.0 and 5.0 Å in TiSi(210)", "rev-vdW-DF2": 3.16, "RPBE": 3.12, "BEEF-vdW": 3.25, "r²SCAN+rVV10": 3.41}, {"member": "Si at 0.0 and 5.1 Å in PtSi(011)", "note": "At 0.0 Å the guest lies 1.6 Å off the site, beside or over the vacancy, rather than in it. The state at 3.1 Å has one of the film's atoms 1.4 Å off its site, so its energy includes that rearrangement.", "rev-vdW-DF2": 3.57, "RPBE": 3.47, "BEEF-vdW": 3.53, "r²SCAN+rVV10": 3.82}, {"member": "Si at 0.0 and 5.1 Å in Ti₅Si₃(0001)", "note": "The state at 5.1 Å may be a magnet, as its test with spin gave no usable energy.", "rev-vdW-DF2": 3.15, "RPBE": 3.13, "BEEF-vdW": 3.24, "r²SCAN+rVV10": 3.44}, {"member": "Si at 0.0 and 5.4 Å in C49-TiSi₂(021)", "note": "The state at 0.0 Å isn't the lowest that was found. A structure with the guest over 2.4 Å from the site lies 0.43 eV lower, in rev-vdW-DF2 on the structures' mesh, and such structures weren't sought for themselves.", "rev-vdW-DF2": 1.93, "RPBE": 1.84, "BEEF-vdW": 1.91, "r²SCAN+rVV10": 1.94}, {"member": "Si at 0.0 and 5.6 Å in ZrSi₂(021)", "note": "At 5.6 Å the guest lies 0.8 Å off the site, beside or over the vacancy, rather than in it. The state at 0.4 Å has one of the film's atoms 1.4 Å off its site, so its energy includes that rearrangement.", "rev-vdW-DF2": 2.54, "RPBE": 2.42, "BEEF-vdW": 2.47, "r²SCAN+rVV10": 2.57}, {"member": "Si at 0.0 and 6.1 Å in CoSi₂(111)", "note": "At 0.0 Å the guest lies 2.0 Å off the site, beside or over the vacancy, rather than in it.", "RPBE": 0.8, "BEEF-vdW": 0.9}, {"member": "Si at 0.4 and 5.4 Å in ScSi(010)", "note": "The state at 2.1 Å has one of the film's atoms 1.3 Å off its site, so its energy includes that rearrangement. The state at 5.4 Å may be a magnet, as its test with spin gave no usable energy.", "rev-vdW-DF2": 3.72, "RPBE": 3.62, "BEEF-vdW": 3.74, "r²SCAN+rVV10": 4.03}, {"member": "Si at 0.6 and 3.5 Å in δ-Ni₂Si(100)", "note": "The clean slab may be a magnet, as its test with spin gave no usable energy. The state at 3.5 Å isn't the lowest that was found. A structure with one of the film's atoms moved by over 1.5 Å lies 0.20 eV lower, in rev-vdW-DF2 on the structures' mesh, and such structures weren't sought for themselves.", "rev-vdW-DF2": 2.66, "RPBE": 2.67, "BEEF-vdW": 2.79, "r²SCAN+rVV10": 2.96}, {"member": "Ta at 0.0 and 4.6 Å in Ta(110)", "BEEF-vdW": -0.2}, {"member": "Ta at 0.6 and 3.7 Å in ε-TaN(10-11)", "rev-vdW-DF2": 2.19, "RPBE": 2.19, "BEEF-vdW": 2.21, "r²SCAN+rVV10": 2.39}, {"member": "Ta at 0.8 and 4.2 Å in TaSi₂(10-12)", "rev-vdW-DF2": 0.6}, {"member": "Ta at 1.3 and 4.0 Å in Al₃Ta(110)", "rev-vdW-DF2": 0.6}, {"member": "Ti at 0.0 and 4.5 Å in Ti(0001)", "note": "The clean slab is 0.02 eV lower with spin in rev-vdW-DF2, with a moment of 5.1 μB. Every method's energy includes that gain, and the structure wasn't relaxed with it. The state at 4.5 Å is 0.02 eV lower with spin in rev-vdW-DF2, with a moment of 5.4 μB. Every method's energy includes that gain, and the structure wasn't relaxed with it."}, {"member": "Ti at 0.0 and 4.6 Å in C54-TiSi₂(131)"}, {"member": "Ti at 0.2 and 4.2 Å in TiN(100)", "rev-vdW-DF2": 3.56, "RPBE": 3.49, "BEEF-vdW": 3.56, "r²SCAN+rVV10": 3.94}, {"member": "Ti at 0.2 and 5.1 Å in Ti₅Si₃(0001)", "note": "The state at 3.8 Å wasn't fully relaxed, and has a force of 0.07 eV/Å.", "rev-vdW-DF2": 1.02, "RPBE": 1.02, "r²SCAN+rVV10": 1.12}, {"member": "Ti at 0.4 and 5.1 Å in TiSi(210)", "note": "The state at 0.4 Å wasn't fully relaxed, and has a force of 0.05 eV/Å.", "rev-vdW-DF2": 1.39, "RPBE": 1.33, "BEEF-vdW": 1.31, "r²SCAN+rVV10": 1.45}, {"member": "Ti at 1.0 and 4.5 Å in C49-TiSi₂(021)", "rev-vdW-DF2": 1.55, "RPBE": 1.46, "BEEF-vdW": 1.47, "r²SCAN+rVV10": 1.62}, {"member": "Ti at 1.0 and 4.7 Å in C54-TiSi₂(111)"}, {"member": "Ti at 1.3 and 4.0 Å in Al₃Ti(110)"}, {"member": "Ti at 1.3 and 4.2 Å in γ-TiAl(110)"}, {"member": "Zr at 1.1 and 4.6 Å in ZrSi₂(021)", "rev-vdW-DF2": 2.39, "RPBE": 2.28, "BEEF-vdW": 2.28, "r²SCAN+rVV10": 2.56}]}, {"quantity": "the energy at the outer site over that at the inner, in eV", "methods_and_checks": ["Plane-wave PAW DFT in VASP 6.6.1, with its usual datasets at 450 eV. rev-vdW-DF2 made the structures, from the proposals of the learned potential PET-MAD. RPBE, BEEF-vdW and r²SCAN+rVV10 are single points on those, with all lengths scaled to each one's own lattice. The face is an ideal one, in a small cell with no other defect, and energies are electronic unless they say otherwise. The outer site is that element's outermost, and the inner one the deepest that was calculated on the same sublattice, each with its depth under the face's outermost atoms. B, C, N, O, P, S, the halogens, Ga, As, In and Sb are counted from their hydrides less H2, H from H2, Mn from its free atom, and the rest from their solids. Our check against measurements, mostly quoted ones, had only lone atoms in pure metals, with no halogen and only two on a lattice site. It added the interstitials' zero-point energies. For the deepest H's energy against the enthalpy of solution in the bulk, in 14 cases (H), rev-vdW-DF2 was off by a mean 0.11 eV (24% of their mean size), and by 21% in the changes between them, which met our mark. The first figure is 42% in RPBE, 52% in BEEF-vdW and 23% in r²SCAN+rVV10. For the face's state against the deepest, beside the enthalpy of segregation, in 15 cases (C, S, Si and H), rev-vdW-DF2 was off by a mean 0.29 eV (23% of their mean size), and by 56% in the changes between them, which missed our mark. The first figure is 25% in RPBE, 25% in BEEF-vdW and 30% in r²SCAN+rVV10. Those on a lattice site were off by 0.70 eV (50%) and 0.75 eV (79%), against measurements that we had marked beforehand as weak."], "members": [{"member": "Al at 0.0 and 4.1 Å in CoAl(110)", "rev-vdW-DF2": 0.07, "RPBE": 0.05, "BEEF-vdW": 0.03}, {"member": "Al at 0.0 and 4.2 Å in NiAl(110)", "RPBE": 0.28, "BEEF-vdW": 0.28}, {"member": "Al at 0.0 and 4.2 Å in RuAl(110)"}, {"member": "Al at 0.0 and 4.3 Å in RhAl(110)", "rev-vdW-DF2": -0.28, "BEEF-vdW": -0.28, "r²SCAN+rVV10": -0.41}, {"member": "Al at 0.0 and 4.4 Å in IrAl(110)", "rev-vdW-DF2": -0.84, "r²SCAN+rVV10": -1.08}, {"member": "Al at 0.0 and 4.7 Å in Al(111)"}, {"member": "Al at 0.0 and 4.7 Å in θ-CuAl₂(001)", "RPBE": 0.55, "r²SCAN+rVV10": 0.78}, {"member": "Al at 0.0 and 4.9 Å in Al₃Sc(111)", "BEEF-vdW": 0.78}, {"member": "Al at 0.0 and 5.3 Å in Al₃Ta(110)", "RPBE": 0.78}, {"member": "Al at 0.0 and 5.4 Å in Al₃Ti(110)", "rev-vdW-DF2": 1.01, "RPBE": 0.93, "r²SCAN+rVV10": 1.11}, {"member": "Al at 0.0 and 5.5 Å in γ-TiAl(110)", "rev-vdW-DF2": 1.14, "RPBE": 1.0, "BEEF-vdW": 1.03, "r²SCAN+rVV10": 1.13}, {"member": "Al at 0.0 and 5.7 Å in NiAl(100)", "note": "The clean slab may be a magnet, as its test with spin gave no usable energy.", "RPBE": 0.17, "BEEF-vdW": 0.1, "r²SCAN+rVV10": 0.2}, {"member": "Al at 0.0 and 5.8 Å in RuAl(100)", "rev-vdW-DF2": 2.08, "RPBE": 1.99, "BEEF-vdW": 2.02, "r²SCAN+rVV10": 2.38}, {"member": "Co at 0.0 and 3.8 Å in CoSi₂(110)", "note": "The state at 3.8 Å isn't the lowest that was found. A structure with the guest over 2.4 Å from the site lies 0.08 eV lower, in rev-vdW-DF2 on the structures' mesh, and such structures weren't sought for themselves.", "RPBE": -0.6, "BEEF-vdW": -0.57, "r²SCAN+rVV10": -0.84}, {"member": "Co at 0.1 and 4.3 Å in CoSi(100)", "note": "The clean slab may be a magnet, as its test with spin gave no usable energy.", "BEEF-vdW": -0.3, "r²SCAN+rVV10": -0.56}, {"member": "Co at 0.2 and 4.1 Å in CoAl(110)", "rev-vdW-DF2": -0.9, "RPBE": -0.76, "r²SCAN+rVV10": -1.15}, {"member": "Co at 0.7 and 3.8 Å in CoSi₂(111)", "note": "At 3.8 Å the guest lies 1.0 Å off the site, beside or over the vacancy, rather than in it.", "rev-vdW-DF2": -0.57, "r²SCAN+rVV10": -0.43}, {"member": "Cu at 0.0 and 3.7 Å in Cu(110)", "note": "The state at 0.0 Å is 0.03 eV lower with spin in rev-vdW-DF2, with a moment of 1.8 μB. Every method's energy includes that gain, and the structure wasn't relaxed with it.", "rev-vdW-DF2": 1.4, "RPBE": 1.41, "BEEF-vdW": 1.49, "r²SCAN+rVV10": 1.35}, {"member": "Cu at 0.0 and 4.1 Å in Cu(111)", "r²SCAN+rVV10": 0.53}, {"member": "Cu at 0.0 and 5.4 Å in Cu(100)", "rev-vdW-DF2": 1.22, "RPBE": 1.26, "BEEF-vdW": 1.3, "r²SCAN+rVV10": 1.15}, {"member": "Cu at 1.0 and 3.5 Å in θ-CuAl₂(001)", "RPBE": -0.56, "BEEF-vdW": -0.51}, {"member": "Ir at 0.0 and 3.8 Å in Ir(100)", "BEEF-vdW": 0.76}, {"member": "Ir at 0.0 and 4.4 Å in Ir(111)", "rev-vdW-DF2": 0.48, "BEEF-vdW": 0.57, "r²SCAN+rVV10": 0.5}, {"member": "Ir at 0.0 and 4.6 Å in Ir(211)", "RPBE": 0.84}, {"member": "Ir at 0.3 and 4.4 Å in IrAl(110)", "rev-vdW-DF2": -0.51}, {"member": "Ir at 0.6 and 3.5 Å in IrSi(011)", "rev-vdW-DF2": 0.41}, {"member": "Mo at 0.0 and 4.0 Å in Mo(321)", "RPBE": 0.33}, {"member": "Mo at 0.0 and 4.4 Å in Mo(110)", "rev-vdW-DF2": 0.17, "RPBE": 0.17}, {"member": "Mo at 0.0 and 4.6 Å in Mo(100)", "note": "The state at 0.0 Å has a whole plane of the film shifted sideways by 0.3 Å, so its energy may depend on the slab's size.", "BEEF-vdW": 0.4, "r²SCAN+rVV10": 0.41}, {"member": "Mo at 0.0 and 5.2 Å in Mo(111)", "RPBE": 0.41}, {"member": "Mo at 0.1 and 4.6 Å in tetragonal MoSi₂(110)"}, {"member": "Mo at 0.6 and 4.1 Å in Mo₃Si(110)", "rev-vdW-DF2": 0.04, "RPBE": 0.05, "BEEF-vdW": 0.05, "r²SCAN+rVV10": 0.05}, {"member": "Mo at 1.1 and 5.0 Å in tetragonal MoSi₂(112)", "rev-vdW-DF2": 0.02, "RPBE": 0.02, "BEEF-vdW": 0.03, "r²SCAN+rVV10": 0.02}, {"member": "Mo at 1.2 and 4.6 Å in hexagonal MoSi₂(10-11)", "rev-vdW-DF2": -0.02, "RPBE": -0.02, "BEEF-vdW": -0.02, "r²SCAN+rVV10": -0.02}, {"member": "N at 0.0 and 4.3 Å in TiN(100)", "note": "At 0.0 Å the guest lies 1.1 Å off the site, beside or over the vacancy, rather than in it. At 4.3 Å the guest lies 0.9 Å off the site, beside or over the vacancy, rather than in it. The state at 2.1 Å may be a magnet, as its test with spin gave no usable energy. The state at 2.1 Å isn't the lowest that was found. A structure with one of the film's atoms moved by over 1.5 Å lies 4.84 eV lower, in rev-vdW-DF2 on the structures' mesh, and such structures weren't sought for themselves.", "rev-vdW-DF2": -5.24, "RPBE": -4.87, "BEEF-vdW": -5.04, "r²SCAN+rVV10": -5.46}, {"member": "N at 0.0 and 4.8 Å in ε-TaN(10-11)", "note": "At 0.0 Å the guest lies 1.2 Å off the site, beside or over the vacancy, rather than in it. At 4.8 Å the guest lies 0.9 Å off the site, beside or over the vacancy, rather than in it. The state at 4.8 Å isn't the lowest that was found. A structure with one of the film's atoms moved by over 1.5 Å lies 2.19 eV lower, in rev-vdW-DF2 on the structures' mesh, and such structures weren't sought for themselves.", "rev-vdW-DF2": -5.23, "RPBE": -4.89, "BEEF-vdW": -5.09, "r²SCAN+rVV10": -5.48}, {"member": "Nb at 0.0 and 4.6 Å in Nb(110)", "rev-vdW-DF2": 0.55, "RPBE": 0.51}, {"member": "Nb at 0.7 and 4.1 Å in NbSi₂(10-12)", "RPBE": -0.13, "BEEF-vdW": -0.13, "r²SCAN+rVV10": -0.14}, {"member": "Ni at 0.0 and 4.4 Å in δ-Ni₂Si(100)", "note": "The clean slab may be a magnet, as its test with spin gave no usable energy. The state at 0.0 Å may be a magnet, as its test with spin gave no usable energy.", "rev-vdW-DF2": 1.04, "RPBE": 1.07}, {"member": "Ni at 0.1 and 5.0 Å in NiSi(010)", "rev-vdW-DF2": -0.08, "RPBE": -0.01, "BEEF-vdW": -0.01}, {"member": "Ni at 0.2 and 4.2 Å in NiAl(110)", "rev-vdW-DF2": 0.07, "RPBE": 0.07, "BEEF-vdW": 0.1, "r²SCAN+rVV10": 0.01}, {"member": "Ni at 0.3 and 4.0 Å in NiSi(111)", "note": "At 0.3 Å the guest lies 1.5 Å off the site, beside or over the vacancy, rather than in it.", "rev-vdW-DF2": 0.03, "RPBE": -0.02, "BEEF-vdW": -0.04, "r²SCAN+rVV10": -0.1}, {"member": "Ni at 0.7 and 3.8 Å in NiSi₂(111)", "r²SCAN+rVV10": -0.51}, {"member": "Ni at 1.4 and 4.3 Å in NiAl(100)", "note": "The clean slab may be a magnet, as its test with spin gave no usable energy.", "rev-vdW-DF2": -0.78, "BEEF-vdW": -0.78}, {"member": "Pd at 0.0 and 3.9 Å in Pd(100)", "rev-vdW-DF2": 1.13, "RPBE": 1.06, "BEEF-vdW": 1.08, "r²SCAN+rVV10": 1.14}, {"member": "Pd at 0.0 and 4.5 Å in Pd(111)", "rev-vdW-DF2": 0.93, "r²SCAN+rVV10": 0.93}, {"member": "Pt at 0.0 and 4.6 Å in Pt(111)", "note": "The state at 4.6 Å may be a magnet, as its test with spin gave no usable energy.", "rev-vdW-DF2": 1.08, "RPBE": 1.13, "BEEF-vdW": 1.12, "r²SCAN+rVV10": 1.14}, {"member": "Pt at 1.0 and 4.0 Å in PtSi(011)"}, {"member": "Rh at 0.0 and 3.7 Å in Rh(100)", "RPBE": 0.81, "r²SCAN+rVV10": 0.76}, {"member": "Rh at 0.0 and 4.3 Å in Rh(111)", "rev-vdW-DF2": 0.48, "RPBE": 0.53, "BEEF-vdW": 0.57, "r²SCAN+rVV10": 0.48}, {"member": "Rh at 0.0 and 4.5 Å in Rh(211)", "BEEF-vdW": 1.0}, {"member": "Rh at 0.0 and 5.2 Å in Rh(110)", "RPBE": 0.76}, {"member": "Rh at 0.2 and 4.3 Å in RhAl(110)", "rev-vdW-DF2": 0.08, "r²SCAN+rVV10": 0.03}, {"member": "Rh at 0.5 and 3.3 Å in MnP-type RhSi(011)", "RPBE": 0.48, "BEEF-vdW": 0.48, "r²SCAN+rVV10": 0.4}, {"member": "Ru at 0.0 and 3.9 Å in Ru(10-15)", "BEEF-vdW": 0.5}, {"member": "Ru at 0.0 and 4.2 Å in Ru(0001)", "rev-vdW-DF2": 0.03, "RPBE": 0.09, "BEEF-vdW": 0.13, "r²SCAN+rVV10": 0.02}, {"member": "Ru at 0.0 and 4.2 Å in RuAl(110)", "RPBE": -0.28}, {"member": "Ru at 0.0 and 4.4 Å in Ru(10-11)", "rev-vdW-DF2": 0.28, "BEEF-vdW": 0.4, "r²SCAN+rVV10": 0.28}, {"member": "Ru at 0.0 and 4.6 Å in Ru(10-10)", "RPBE": 0.2, "r²SCAN+rVV10": 0.1}, {"member": "Ru at 0.2 and 4.2 Å in CsCl-type RuSi(110)", "BEEF-vdW": -0.07, "r²SCAN+rVV10": -0.18}, {"member": "Ru at 1.3 and 4.3 Å in RuAl(100)", "RPBE": 0.9, "r²SCAN+rVV10": 1.07}, {"member": "Sc at 0.0 and 4.8 Å in ScSi(010)", "note": "The state at 2.6 Å may be a magnet, as its test with spin gave no usable energy. The state at 4.8 Å may be a magnet, as its test with spin gave no usable energy.", "RPBE": 0.41, "BEEF-vdW": 0.55}, {"member": "Sc at 0.2 and 4.9 Å in Al₃Sc(111)", "rev-vdW-DF2": -0.78}, {"member": "Si at 0.0 and 3.2 Å in Mo₃Si(110)", "rev-vdW-DF2": 0.99, "RPBE": 0.99, "r²SCAN+rVV10": 1.09}, {"member": "Si at 0.0 and 3.8 Å in CoSi₂(110)", "note": "At 0.0 Å the guest lies 2.3 Å off the site, beside or over the vacancy, rather than in it.", "rev-vdW-DF2": 0.93, "RPBE": 0.7, "r²SCAN+rVV10": 0.8}, {"member": "Si at 0.0 and 4.1 Å in NbSi₂(10-12)", "note": "At 0.0 Å the guest lies 0.8 Å off the site, beside or over the vacancy, rather than in it.", "BEEF-vdW": 0.6, "r²SCAN+rVV10": 0.78}, {"member": "Si at 0.0 and 4.2 Å in CsCl-type RuSi(110)", "rev-vdW-DF2": -0.03, "RPBE": -0.08, "BEEF-vdW": -0.06, "r²SCAN+rVV10": -0.05}, {"member": "Si at 0.0 and 4.2 Å in MnP-type RhSi(011)", "note": "The state at 0.0 Å is 0.02 eV lower with spin in rev-vdW-DF2, with a moment of 0.6 μB. Every method's energy includes that gain, and the structure wasn't relaxed with it. The state at 1.4 Å has a whole plane of the film shifted sideways by 0.3 Å, so its energy may depend on the slab's size. The state at 2.6 Å has a whole plane of the film shifted sideways by 0.3 Å, so its energy may depend on the slab's size. The state at 4.2 Å has a whole plane of the film shifted sideways by 0.4 Å, so its energy may depend on the slab's size.", "BEEF-vdW": 0.2}, {"member": "Si at 0.0 and 4.2 Å in TaSi₂(10-12)", "r²SCAN+rVV10": 0.8}, {"member": "Si at 0.0 and 4.4 Å in C54-TiSi₂(111)", "BEEF-vdW": 0.6, "r²SCAN+rVV10": 0.74}, {"member": "Si at 0.0 and 4.4 Å in CoSi(100)", "note": "The clean slab may be a magnet, as its test with spin gave no usable energy.", "rev-vdW-DF2": 0.17, "RPBE": 0.14, "r²SCAN+rVV10": 0.05}, {"member": "Si at 0.0 and 4.4 Å in tetragonal MoSi₂(112)", "note": "The state at 0.5 Å isn't the lowest that was found. A structure with one of the film's atoms moved by over 1.5 Å lies 0.07 eV lower, in rev-vdW-DF2 on the structures' mesh, and such structures weren't sought for themselves.", "rev-vdW-DF2": 0.2, "RPBE": 0.14, "BEEF-vdW": 0.11}, {"member": "Si at 0.0 and 4.4 Å in tetragonal WSi₂(112)", "RPBE": 0.16, "BEEF-vdW": 0.11}, {"member": "Si at 0.0 and 4.5 Å in IrSi(011)", "note": "The state at 1.5 Å has a whole plane of the film shifted sideways by 0.3 Å, so its energy may depend on the slab's size. The state at 2.7 Å has a whole plane of the film shifted sideways by 0.3 Å, so its energy may depend on the slab's size. The state at 4.5 Å has a whole plane of the film shifted sideways by 0.4 Å, so its energy may depend on the slab's size."}, {"member": "Si at 0.0 and 4.5 Å in hexagonal MoSi₂(10-11)", "rev-vdW-DF2": -0.11}, {"member": "Si at 0.0 and 4.5 Å in tetragonal MoSi₂(110)", "rev-vdW-DF2": -2.12, "RPBE": -2.15, "BEEF-vdW": -2.19, "r²SCAN+rVV10": -2.29}, {"member": "Si at 0.0 and 4.6 Å in C54-TiSi₂(131)"}, {"member": "Si at 0.0 and 4.6 Å in NiSi₂(111)", "note": "At 0.0 Å the guest lies 2.2 Å off the site, beside or over the vacancy, rather than in it. At 4.6 Å the guest lies 2.4 Å off the site, beside or over the vacancy, rather than in it.", "BEEF-vdW": -0.4, "r²SCAN+rVV10": -0.43}, {"member": "Si at 0.0 and 4.9 Å in NiSi(111)", "note": "The state at 0.0 Å has a whole plane of the film shifted sideways by 0.3 Å, so its energy may depend on the slab's size. The state at 2.5 Å has a whole plane of the film shifted sideways by 0.3 Å, so its energy may depend on the slab's size.", "rev-vdW-DF2": -0.1, "BEEF-vdW": -0.17}, {"member": "Si at 0.0 and 5.0 Å in NiSi(010)", "note": "The state at 1.6 Å has one of the film's atoms 1.5 Å off its site, so its energy includes that rearrangement. The state at 1.6 Å isn't the lowest that was found. A structure with one of the film's atoms moved by over 1.5 Å lies 0.05 eV lower, in rev-vdW-DF2 on the structures' mesh, and such structures weren't sought for themselves.", "BEEF-vdW": -0.4}, {"member": "Si at 0.0 and 5.0 Å in TiSi(210)", "rev-vdW-DF2": 0.2, "BEEF-vdW": 0.16}, {"member": "Si at 0.0 and 5.1 Å in PtSi(011)", "note": "At 0.0 Å the guest lies 1.6 Å off the site, beside or over the vacancy, rather than in it. The state at 3.1 Å has one of the film's atoms 1.4 Å off its site, so its energy includes that rearrangement.", "rev-vdW-DF2": -0.2}, {"member": "Si at 0.0 and 5.1 Å in Ti₅Si₃(0001)", "note": "The state at 5.1 Å may be a magnet, as its test with spin gave no usable energy.", "rev-vdW-DF2": -0.16, "RPBE": -0.07, "r²SCAN+rVV10": -0.04}, {"member": "Si at 0.0 and 5.4 Å in C49-TiSi₂(021)", "note": "The state at 0.0 Å isn't the lowest that was found. A structure with the guest over 2.4 Å from the site lies 0.43 eV lower, in rev-vdW-DF2 on the structures' mesh, and such structures weren't sought for themselves.", "RPBE": 0.74}, {"member": "Si at 0.0 and 5.6 Å in ZrSi₂(021)", "note": "At 5.6 Å the guest lies 0.8 Å off the site, beside or over the vacancy, rather than in it. The state at 0.4 Å has one of the film's atoms 1.4 Å off its site, so its energy includes that rearrangement.", "rev-vdW-DF2": 0.9, "RPBE": 0.93, "r²SCAN+rVV10": 1.15}, {"member": "Si at 0.0 and 6.1 Å in CoSi₂(111)", "note": "At 0.0 Å the guest lies 2.0 Å off the site, beside or over the vacancy, rather than in it.", "RPBE": 0.33, "BEEF-vdW": 0.23, "r²SCAN+rVV10": 0.53}, {"member": "Si at 0.4 and 5.4 Å in ScSi(010)", "note": "The state at 2.1 Å has one of the film's atoms 1.3 Å off its site, so its energy includes that rearrangement. The state at 5.4 Å may be a magnet, as its test with spin gave no usable energy.", "RPBE": -0.13}, {"member": "Si at 0.6 and 3.5 Å in δ-Ni₂Si(100)", "note": "The clean slab may be a magnet, as its test with spin gave no usable energy. The state at 3.5 Å isn't the lowest that was found. A structure with one of the film's atoms moved by over 1.5 Å lies 0.20 eV lower, in rev-vdW-DF2 on the structures' mesh, and such structures weren't sought for themselves.", "rev-vdW-DF2": -0.07, "RPBE": -0.09, "BEEF-vdW": -0.14, "r²SCAN+rVV10": -0.09}, {"member": "Ta at 0.0 and 4.6 Å in Ta(110)", "rev-vdW-DF2": 0.4, "r²SCAN+rVV10": 0.43}, {"member": "Ta at 0.6 and 3.7 Å in ε-TaN(10-11)"}, {"member": "Ta at 0.8 and 4.2 Å in TaSi₂(10-12)", "rev-vdW-DF2": -0.2, "r²SCAN+rVV10": -0.2}, {"member": "Ta at 1.3 and 4.0 Å in Al₃Ta(110)", "rev-vdW-DF2": 0.08, "RPBE": 0.08, "BEEF-vdW": 0.08, "r²SCAN+rVV10": 0.09}, {"member": "Ti at 0.0 and 4.5 Å in Ti(0001)", "note": "The clean slab is 0.02 eV lower with spin in rev-vdW-DF2, with a moment of 5.1 μB. Every method's energy includes that gain, and the structure wasn't relaxed with it. The state at 4.5 Å is 0.02 eV lower with spin in rev-vdW-DF2, with a moment of 5.4 μB. Every method's energy includes that gain, and the structure wasn't relaxed with it.", "rev-vdW-DF2": 0.0, "RPBE": -0.08, "BEEF-vdW": -0.04, "r²SCAN+rVV10": -0.17}, {"member": "Ti at 0.0 and 4.6 Å in C54-TiSi₂(131)"}, {"member": "Ti at 0.2 and 4.2 Å in TiN(100)"}, {"member": "Ti at 0.2 and 5.1 Å in Ti₅Si₃(0001)", "note": "The state at 3.8 Å wasn't fully relaxed, and has a force of 0.07 eV/Å.", "rev-vdW-DF2": -0.04, "RPBE": -0.05, "BEEF-vdW": 0.01, "r²SCAN+rVV10": -0.05}, {"member": "Ti at 0.4 and 5.1 Å in TiSi(210)", "note": "The state at 0.4 Å wasn't fully relaxed, and has a force of 0.05 eV/Å.", "rev-vdW-DF2": -0.2, "RPBE": -0.2, "BEEF-vdW": -0.16}, {"member": "Ti at 1.0 and 4.5 Å in C49-TiSi₂(021)", "RPBE": -0.4}, {"member": "Ti at 1.0 and 4.7 Å in C54-TiSi₂(111)", "rev-vdW-DF2": 0.01, "RPBE": 0.0, "BEEF-vdW": 0.04, "r²SCAN+rVV10": 0.02}, {"member": "Ti at 1.3 and 4.0 Å in Al₃Ti(110)", "rev-vdW-DF2": -0.06, "RPBE": -0.09, "BEEF-vdW": -0.07, "r²SCAN+rVV10": -0.08}, {"member": "Ti at 1.3 and 4.2 Å in γ-TiAl(110)", "rev-vdW-DF2": 0.06, "RPBE": 0.02, "BEEF-vdW": 0.04, "r²SCAN+rVV10": 0.07}, {"member": "Zr at 1.1 and 4.6 Å in ZrSi₂(021)"}]}]}